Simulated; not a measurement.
{"formula": "La2Mg3Rh2", "space_group": "C2/m", "property": "Bader charges", "method": {"name": "r²SCAN, with Bader's analysis of the density", "program": "our DFT code", "known_error": "In our tests on over 100 crystals, our DFT code's and VASP's mean charges of an element differed by 0.01 e in the median, and by about 0.3 e at most, in perchlorates, where our DFT code's match a calculation with all the electrons."}, "notes": ["Sites are numbered by element in the order of the structure's list, and are given only where an element's atoms differ by 0.05 e or more.", "A Bader charge is not an oxidation state: in a salt it's usually smaller, and in an alloy it also counts how the atoms share the space.", "Our own script averages the atoms' charges, and gives any maximum of the density on a bond between two like atoms of a non-metal or metalloid to those atoms.", "Electrons between the atoms, as in an electride, count as an atom's unless the density has a maximum there."], "structure": {"cell": {"a": 10.589, "b": 4.188, "c": 7.836, "beta": 112.48}, "sites": [["La", "4i", 0.3517, 0, 0.2162], ["Mg", "2a", 0, 0, 0], ["Mg", "4i", 0.1397, 0, 0.4345], ["Rh", "4i", 0.3505, 0, 0.8059]], "relaxed_in": "r²SCAN", "starting_structure": "a calculated one from the Alexandria database"}, "values": {"mean_charges_e": {"La": 1.16, "Mg": 1.1, "Rh": -2.82}, "charges_of_unlike_sites_e": {"Mg1": 1.34, "Mg2": 0.98}, "mean_basin_volumes_Å3": {"La": 25.4, "Mg": 11.2, "Rh": 38.1}}, "ground_state": {"method": "r²SCAN", "program": "our DFT code", "energy_above_hull_meV_per_atom": 25, "magnetic_order": "none"}, "run_times": {"this_property": ["Our DFT code, r²SCAN single point with Bader charges (7 atoms, 576 k-points): 12 s on 16 vCPUs (AMD EPYC)."]}}